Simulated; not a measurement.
{"formula": "Ga2Sn3", "space_group": "R-3c", "property": "optical response and colour of a metal", "method": {"name": "r²SCAN", "program": "dft", "known_error": "In our tests on 21 metals, its reflectance near 633 nm missed the measured one by 4 percentage points in the median, but by 19 to 28 in copper, TiN and AuAl₂, and in an earlier test by 38 in VN."}, "notes": ["The spectrum is that of independent particles, without local fields or spin–orbit coupling. The free electrons' damping isn't calculated, but taken as 0.1 eV. The transitions between bands are smeared by 0.1 eV, and their lifetimes, which would smooth peaks and dips, are left out.", "A reflectance is a flat surface's at normal incidence, and the colour is that of its mirror reflection in daylight. They and ε are means over polarisations. The film is free-standing and has that mean ε, and the sunlight is AM1.5G. The sphere is far smaller than the wavelength, and a value for a range is a mean over photon energy.", "The lowest plasmon is taken as the first energy at which ε₁ rises through zero with an ε₂ under 2, or under 5 if that zero is sharp. The strongest peak of energy loss can lie far higher. Over 8 eV ε₁ often grazes zero, so the plasmon can be many eV wide, and another zero could have counted. Its energy hasn't been tested against measurement.", "The remaining notes are on the crystal's structure and ground state.", "r²SCAN puts grey tin, the reference for Sn, about 0.1 eV per atom too far below white tin, the metal (against the real difference in Mehl et al., arXiv:2010.07168). So a metal's formation energy can be about 0.1 eV too high for each Sn atom, as our fit to measured intermetallics also finds, with a wide scatter. That changes its energy above the hull only where elemental Sn is a competing phase."], "values": {"unscreened_plasma_energy_of_free_electrons_eV": 6.53, "least_unscreened_plasma_energy_over_polarisations_eV": 6.33, "polarisation_of_plasmon_and_onset": "none, as they are those of the mean ε", "lowest_plasmon_eV": 13.4, "interband_onset_eV": null, "reflectance_percent": {"450 nm": 83, "550 nm": 81, "633 nm": 83, "650 nm": 83}, "permittivity_at_633_nm": {"ε1": -37, "ε2": 29}, "interband_ε2": {"0.5 eV": 201, "0.75 eV": 139, "1 eV": 84, "1.25 eV": 56, "1.5 eV": 44, "2 eV": 27, "3 eV": 10, "5 eV": 2.5}, "plasmonic_quality_−ε1/ε2_at_633_nm": 1.3, "colour_CIELAB": {"L*": 93, "a*": 1, "b*": -1, "C*": 1}, "sunlight_absorbed_by_an_opaque_piece_percent": 17, "daylight_through_a_10_nm_film_percent": 10, "width_of_hyperbolic_range_eV": 0.0, "absorption_of_a_small_sphere_in_water_um2_per_um3": {"400 to 700 nm": 5.5, "700 to 1350 nm": 1.6}, "mean_interband_ε2_from_800_to_2500_nm": 97}, "structure": {"cell": {"a": 7.505, "c": 15.206}, "sites": [["Ga", "12c", 0, 0, 0.0907], ["Sn", "18e", 0.2571, 0, 0.25]], "relaxed_in": "r²SCAN", "starting_structure": "a calculated one from the Alexandria database"}, "ground_state": {"method": "r²SCAN", "program": "dft", "energy_above_hull_meV_per_atom": 215, "magnetic_order": "none"}, "notes_on_the_results": {"notes": ["The free electrons' plasma energy is 6.53 eV (6.3 across c and 6.9 along c). With the transitions between bands, the lowest plasmon lies at 13.40 eV, where the mean ε₁ rises through zero and ε₂, with the free electrons' part, is 0.15.", "The mean ε₂ of the transitions between bands is already over 1 at 0.3 eV, the lowest energy that is looked at, so no onset is given. A clear window, in which it stays under 1 just above the plasmon, is looked for only where the plasmon lies under 5 eV.", "The absorption of a small sphere of it in water has no strong, clear peak between 0.5 and 5 eV, but rises to 64 μm² per μm³ by 5 eV. The sphere's plasmon needs ε₁ near −3.5 and a small ε₂."]}, "run_times": {"this_property": ["r²SCAN single point with independent-particle optics (10 atoms, 7×7×7 k-mesh, 139 bands, k·p interpolation between the k-points): 57 s on 4 vCPUs (AMD EPYC)."]}}